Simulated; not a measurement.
{"formula": "PbWO4", "space_group": "I4_1/a", "property": "the elastic constants, and the bulk, shear and Young's moduli, in HSE06", "method": {"name": "small strains in HSE06, starting from the crystal as relaxed in HSE06", "program": "dft", "run_in": "HSE06", "as_run": ["The DFT code strained the relaxed crystal in HSE06. Its stresses are corrected for a coarse k-mesh by runs of r²SCAN."], "in_general": "The crystal is relaxed in HSE06, with D3 dispersion if its ground state is in HSE06+D3 or has layers, chains or molecules, and strained slightly along each independent direction, in its magnetic order. Each cell's atoms are relaxed on a coarse k-mesh, and r²SCAN's change of stress on a fine one corrects for that, except in magnetic, correlated or nearly gapless insulators. The moduli are Hill's means at 0 K. The DFT code relaxes the crystal and each strained cell's atoms, and gives the stresses. Our own scripts combine them and fit the constants."}, "notes": ["The DFT code strained the relaxed crystal in HSE06. Its stresses are corrected for a coarse k-mesh by runs of r²SCAN."], "structure": {"origin_choice": 2, "cell": {"a": 5.5, "c": 12.116}, "sites": [["Pb", "4a", 0, 0.25, 0.125], ["W", "4b", 0, 0.25, 0.625], ["O", "16f", 0.1375, 0.0183, 0.7062]], "relaxed_in": "HSE06", "starting_structure": "a measured one from the Crystallography Open Database"}, "values": {"bulk_modulus_in_HSE06_in_GPa": 70, "shear_modulus_in_HSE06_in_GPa": 25, "Young's_modulus_in_HSE06_in_GPa": 66}, "notes_on_the_results": {"notes": ["Elastic constants in GPa (atoms relaxed under strains of about 1%, x along a and y in the plane of a and b): C₁₁ = 107, C₁₂ = 63.8, C₁₃ = 50.4, C₃₃ = 93.2, C₄₄ = 23.4, C₆₆ = 36.0, C₁₆ = −11.3.", "A polycrystal, by Hill's mean: bulk modulus 70.1 GPa, shear modulus 24.7 GPa, Young's modulus 66.3 GPa, Poisson's ratio 0.34.", "Held at the hybrid's lattice and not its own, and with its atoms relaxed, r²SCAN gives a bulk modulus of 71.4 GPa and a shear modulus of 25.2 GPa."]}, "run_times": {"this_calculation": ["r²SCAN relaxation in a fixed cell for the elastic constants, 5 runs (12 atoms, 128 k-points): from 24 s (6 steps) to 88 s (7 steps) on 16 vCPUs, summing to 3.5 min.", "HSE06 relaxation in a fixed cell for the elastic constants, 4 runs (12 atoms, 16 k-points): from 50 s to 3.8 min (both of those: 4 steps) on 16 vCPUs (Intel Xeon), summing to 7.5 min.", "r²SCAN single point for the elastic constants, 8 runs (12 atoms): from 4 s (16 k-points) to 35 s (128 k-points) on 4 vCPUs (Intel Xeon), summing to 2.2 min.", "Together these used 3.1 vCPU-hours."]}}